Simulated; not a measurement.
{"formula": "Y3ZrAl8", "space_group": "P3m1", "property": "Bader charges", "method": {"name": "r²SCAN, with Bader's analysis of the density", "program": "our DFT code", "known_error": "In our tests on over 100 crystals, our DFT code's and VASP's mean charges of an element differed by 0.01 e in the median, and by about 0.3 e at most, in perchlorates, where our DFT code's match a calculation with all the electrons."}, "notes": ["Sites are numbered by element in the order of the structure's list, and are given only where an element's atoms differ by 0.05 e or more.", "A Bader charge is not an oxidation state: in a salt it's usually smaller, and in an alloy it also counts how the atoms share the space.", "Our own script averages the atoms' charges, and gives any maximum of the density on a bond between two like atoms of a non-metal or metalloid to those atoms.", "Electrons between the atoms, as in an electride, count as an atom's unless the density has a maximum there."], "caution": "The crystal's structure or ground state is in some doubt; see the notes after the results.", "values": {"mean_charges_e": {"Y": 1.38, "Zr": 0.98, "Al": -0.64}, "charges_of_unlike_sites_e": {"Al1": -0.69, "Al2": -0.45, "Al3": -0.68, "Al4": -0.65}, "mean_basin_volumes_Å3": {"Y": 16.7, "Zr": 18.9, "Al": 20.7}}, "structure": {"cell": {"a": 5.453, "c": 9.093}, "sites": [["Y", "1a", 0, 0, 0], ["Y", "1a", 0, 0, 0.3674], ["Y", "1b", "1/3", "2/3", 0.5048], ["Zr", "1b", "1/3", "2/3", 0.867], ["Al", "1c", "2/3", "1/3", 0.4371], ["Al", "1c", "2/3", "1/3", 0.9351], ["Al", "3d", 0.4961, 0.5039, 0.1798], ["Al", "3d", 0.8365, 0.1635, 0.6916]], "relaxed_in": "r²SCAN", "starting_structure": "a calculated one from the Alexandria database"}, "ground_state": {"method": "r²SCAN", "program": "our DFT code", "energy_above_hull_meV_per_atom": 30, "magnetic_order": "none"}, "notes_on_the_results": {"notes": ["The remaining notes are on the crystal's structure and ground state.", "Another structure of this formula, one from Alexandria in space group R3m, lies 13 meV per atom below the crystal."]}, "run_times": {"this_property": ["Our DFT code, r²SCAN single point with Bader charges (12 atoms, 450 k-points): 48 s on 4 vCPUs (Intel Xeon)."]}}